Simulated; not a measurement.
{"material": "amorphous SiO₂/largely crystalline HfO₂ with an oxide layer of 75% Gd and 25% Zr", "family": "dipole layers between amorphous silica and largely crystalline hafnia", "design": {"dopant": "Zr", "codopant": "Gd", "share": 75}, "added_cations_1e14_per_cm2": {"Gd": 5.44, "Zr": 1.81}, "method": "Learned potentials made this structure. NEP89 quenched the two films, and PET-MAD relaxed them, and then, with every mass set to 25 u, melted the middle of the stack at 5000 K, held it at 3200 K for 4.5 ps, cooled it to 1400 K in 9 ps and then to 100 K, and relaxed it. r²SCAN in VASP at 420 eV (PAW, Γ point, dipole correction) then relaxed it for up to 12 steps, towards 0.12 eV/Å. Atoms tagged 0 stayed where the potentials put them, and those tagged 2 moved as one body. A threshold shift is the vacuum step of a blank, which is the same stack with a layer of HfO₂, less this stack's. The learned potential is poor for open 4f shells, so it melted Y in place of Gd, and only the DFT relaxation tells the two apart. There Gd is trivalent, with its 4f electrons held in the core, so their levels are left out of the gap. Our DFT code has no PAW file of Eu, Gd or Yb with 4f in the core, so VASP calculated these cells. The undoped ones are our DFT code's.", "check_against_measurements": "This method missed its check: for six elements, differences between mean shifts were 0.32 V off, where 0.25 was allowed and predicting no change gives 0.44. That supports a large change's direction, and not its size. The other quantities are unchecked. Measured with Gd alone, in other stacks: about −0.35 V from a cap of unknown dose, though +0.11 V without the gate's silicon overlayer (Caraveo-Frescas et al., Applied Physics Letters, 2012). No measured shift was compared for Zr.", "limits": "There is no silicon channel, gate metal or fixed charge, and the layer was put at the interface by hand. The potentials have no explicit long-range electrostatics. PET-MAD's energies favour large dipoles more than r²SCAN's do, so it probably exaggerates differences between layers. The slab's free faces can set its gap. The melt's height is fixed by an assumed volume for each oxide, which the added thickness mostly repeats.", "note": "This is one small glass. Its step scatters from glass to glass by 0.6 to 1.2 V, depending on the layer, so only the mean of many is a prediction. A state's shares are of its weight inside VASP's PAW spheres, and another division would give other shares.", "zero_of_the_shifts": "The blank only adds HfO₂ to HfO₂, which should shift nothing, yet its vacuum step lies 0.26 ± 0.05 V from that of the stack with no layer, for an unknown cause. So the zero of these shifts is unsure by about that much, and those from the blank were mostly more negative than the measured ones. This layer's mean shift is negative from the blank and positive from the stack with no layer, so the calculation doesn't show which way it moves a threshold.", "threshold_shift_of_all_cells_V": {"mean": -0.244, "standard_error": 0.07, "cells": 128, "mean_from_the_stack_with_no_layer": 0.021}, "r2SCAN": {"vacuum_step_hafnia_less_silica_eV": -0.569, "slab_gap_eV": 4.102, "highest_filled_state_shares": {"O": 0.92, "Si": 0.0, "Hf": 0.06, "Zr": 0.0, "Gd": 0.01}, "lowest_empty_state_shares": {"O": 0.29, "Si": 0.13, "Hf": 0.07, "Zr": 0.14, "Gd": 0.37}, "threshold_shift_V": -1.127, "largest_force_left_eV_per_angstrom": 0.285, "dopants": {"Gd": {"effective_coordination_number": 5.19, "oxygen_bond_angstrom": 2.276, "share_of_its_oxygens_on_Si": 0.27, "share_of_its_oxygens_on_Hf": 0.73}, "Zr": {"effective_coordination_number": 5.4, "oxygen_bond_angstrom": 2.095, "share_of_its_oxygens_on_Si": 0.27, "share_of_its_oxygens_on_Hf": 0.73}}, "Si_O_Si_bridges": 44, "oxygens_on_one_Si": 8, "O_O_bonds": 0}, "structure_from_the_learned_potentials": {"cell_angstrom": [10.5, 10.5, 29.0], "elements": "O O O O O Si Si O O O O O O O Si O O Si O O O Si Si Si Si O O Si O O O Si O Si O O O O O O O Si O O O Si O Si O O Si Si O O Si O Si O O Si Si O O O Si O Si O O Si O Si O O O O Hf Hf O Hf Hf O O O O O O O O Hf O O Hf Hf O Hf O Hf Hf O O O Hf O Hf Hf O Hf O Hf O O O O Hf O Hf Hf O Hf O Hf O Hf O O O O O O O O O O O O O O O Hf Hf Hf O O Zr O O O Gd O Gd O O O O O Gd O Zr O Gd Gd O O Gd", "tags": "000100001100000111100001011101001111100100100110101111101101001110011110211212212211111222212122211111211222112122121222111211122212112221212112111111111111111111111", "positions_angstrom": [[8.595, 2.858, 5.087], [7.49, 2.323, 7.398], [4.572, 2.184, 7.682], [4.598, 6.596, 11.691], [8.938, 7.068, 8.339], [7.246, 3.088, 5.988], [4.482, 1.883, 6.093], [7.182, 4.684, 6.271], [7.518, 5.34, 10.52], [4.892, 0.373, 9.416], [0.291, 10.341, 7.752], [3.583, 8.041, 5.635], [9.866, 8.601, 6.046], [5.073, 6.066, 6.2], [10.054, 2.414, 5.69], [8.467, 2.913, 11.415], [2.035, 6.086, 11.89], [4.85, 2.027, 9.299], [3.552, 2.376, 10.254], [5.875, 2.416, 5.408], [7.478, 7.368, 6.237], [3.532, 6.531, 6.239], [8.811, 2.454, 8.32], [4.392, 8.195, 11.685], [6.568, 6.095, 6.774], [8.654, 3.812, 9.102], [2.293, 0.182, 9.915], [4.634, 3.719, 13.857], [2.935, 6.519, 7.76], [3.405, 5.027, 9.891], [10.207, 0.818, 5.352], [3.209, 9.513, 6.223], [3.877, 4.223, 12.479], [9.998, 8.666, 11.515], [0.662, 9.041, 12.543], [6.773, 4.671, 18.738], [8.97, 1.143, 9.241], [2.65, 5.409, 5.426], [6.499, 6.269, 8.395], [6.166, 2.897, 9.899], [4.184, 0.282, 5.848], [2.167, 3.931, 5.967], [0.969, 5.65, 9.49], [8.343, 9.506, 7.864], [10.048, 2.59, 7.3], [7.703, 6.581, 9.423], [5.842, 4.705, 14.223], [9.527, 10.202, 8.762], [10.483, 4.482, 11.753], [0.786, 3.398, 5.263], [3.517, 5.411, 11.463], [2.28, 1.501, 10.896], [9.996, 9.397, 10.078], [3.908, 8.603, 10.209], [0.606, 5.783, 11.066], [2.064, 4.099, 7.601], [3.562, 9.89, 9.287], [3.445, 8.699, 12.874], [1.741, 9.798, 5.628], [10.108, 2.881, 11.762], [8.673, 8.107, 7.07], [3.147, 9.31, 7.825], [10.116, 7.039, 11.283], [5.812, 9.008, 12.087], [7.25, 8.141, 11.996], [3.262, 2.797, 5.562], [2.335, 5.307, 8.672], [7.364, 7.818, 10.403], [8.582, 9.032, 12.279], [7.574, 3.723, 10.324], [10.212, 2.055, 13.096], [0.245, 10.005, 6.162], [3.936, 2.838, 23.846], [2.583, 3.205, 19.84], [9.134, 0.131, 15.198], [1.494, 2.837, 23.907], [3.741, 1.189, 19.736], [2.643, 4.587, 23.481], [9.143, 8.086, 21.892], [1.074, 4.508, 19.319], [0.055, 6.336, 22.382], [9.184, 9.842, 23.842], [5.087, 6.362, 20.169], [2.386, 0.738, 18.331], [2.779, 8.642, 17.505], [10.288, 8.655, 17.898], [7.903, 2.533, 19.534], [9.183, 2.841, 23.845], [6.742, 2.839, 23.899], [2.642, 1.086, 23.48], [6.423, 1.089, 22.081], [7.932, 6.539, 20.018], [7.889, 4.588, 23.474], [6.312, 2.733, 18.309], [1.494, 9.835, 23.905], [0.057, 2.838, 22.376], [9.146, 1.095, 21.889], [9.096, 1.745, 16.275], [9.291, 0.974, 19.763], [1.375, 5.8, 15.218], [4.932, 1.278, 18.084], [7.266, 2.237, 16.676], [2.642, 8.085, 23.482], [10.021, 0.987, 17.858], [4.12, 4.533, 19.722], [5.305, 6.339, 22.372], [6.419, 4.589, 22.082], [7.89, 8.088, 23.474], [5.218, 8.274, 18.253], [1.247, 9.892, 17.212], [3.895, 1.089, 21.895], [8.041, 9.966, 19.588], [6.743, 6.339, 23.898], [3.936, 9.841, 23.852], [9.113, 8.302, 19.59], [3.894, 8.093, 21.895], [6.455, 6.707, 18.548], [7.892, 1.089, 23.472], [1.171, 1.088, 22.091], [0.058, 9.836, 22.376], [10.488, 6.03, 20.233], [8.606, 4.61, 19.853], [10.336, 3.044, 20.235], [5.305, 2.838, 22.373], [9.882, 3.354, 15.498], [2.681, 5.872, 19.191], [5.163, 2.776, 20.218], [1.169, 4.589, 22.095], [1.496, 6.336, 23.913], [3.938, 6.339, 23.849], [4.482, 9.936, 20.257], [6.744, 9.839, 23.9], [1.578, 0.889, 15.771], [4.355, 3.912, 17.744], [9.14, 4.594, 21.89], [3.892, 4.592, 21.892], [9.184, 6.338, 23.854], [9.704, 4.688, 18.164], [1.171, 8.083, 22.093], [4.656, 8.477, 16.352], [5.304, 9.839, 22.376], [10.327, 5.036, 16.231], [5.523, 6.184, 16.689], [6.421, 8.09, 22.083], [6.791, 6.321, 14.938], [8.75, 6.281, 15.579], [0.71, 8.875, 15.367], [6.528, 8.3, 15.421], [3.539, 8.064, 19.622], [7.94, 7.826, 17.887], [1.825, 7.562, 14.023], [0.001, 9.843, 20.294], [2.578, 1.021, 12.432], [0.823, 2.259, 10.765], [3.534, 3.796, 15.116], [3.6, 7.092, 15.312], [4.455, 0.195, 13.358], [1.592, 4.428, 17.308], [3.258, 5.302, 16.398], [5.013, 2.17, 13.817], [3.466, 1.732, 16.476], [8.914, 8.565, 16.094], [4.234, 10.276, 15.465], [7.173, 6.961, 13.056], [0.577, 0.322, 13.911]]}, "structure_after_r2SCAN": {"cell_angstrom": [10.5, 10.5, 29.0], "elements": "O O O O O Si Si O O O O O O O Si O O Si O O O Si Si Si Si O O Si O O O Si O Si O O O O O O O Si O O O Si O Si O O Si Si O O Si O Si O O Si Si O O O Si O Si O O Si O Si O O O O Hf Hf O Hf Hf O O O O O O O O Hf O O Hf Hf O Hf O Hf Hf O O O Hf O Hf Hf O Hf O Hf O O O O Hf O Hf Hf O Hf O Hf O Hf O O O O O O O O O O O O O O O Hf Hf Hf O O Zr O O O Gd O Gd O O O O O Gd O Zr O Gd Gd O O Gd", "tags": "000100001100000111100001011101001111100100100110101111101101001110011110211212212211111222212122211111211222112122121222111211122212112221212112111111111111111111111", "positions_angstrom": [[8.595, 2.858, 5.087], [7.49, 2.323, 7.398], [4.572, 2.184, 7.682], [4.582, 6.744, 11.694], [8.938, 7.068, 8.339], [7.246, 3.088, 5.988], [4.482, 1.883, 6.093], [7.182, 4.684, 6.271], [7.523, 5.384, 10.51], [4.85, 0.423, 9.453], [0.291, 10.341, 7.752], [3.583, 8.041, 5.635], [9.866, 8.601, 6.046], [5.073, 6.066, 6.2], [10.054, 2.414, 5.69], [8.439, 2.965, 11.406], [2.035, 6.184, 11.865], [4.832, 2.074, 9.293], [3.517, 2.483, 10.185], [5.875, 2.416, 5.408], [7.478, 7.368, 6.237], [3.532, 6.531, 6.239], [8.811, 2.454, 8.32], [4.403, 8.346, 11.678], [6.568, 6.095, 6.774], [8.635, 3.824, 9.082], [2.248, 0.294, 9.858], [4.578, 4.051, 13.948], [2.935, 6.519, 7.76], [3.414, 5.093, 9.894], [10.207, 0.818, 5.352], [3.209, 9.513, 6.223], [3.916, 4.368, 12.469], [10.027, 8.772, 11.511], [0.681, 9.224, 12.504], [6.762, 5.206, 18.739], [8.968, 1.146, 9.241], [2.65, 5.409, 5.426], [6.499, 6.269, 8.395], [6.15, 2.929, 9.902], [4.184, 0.282, 5.848], [2.167, 3.931, 5.967], [0.973, 5.698, 9.474], [8.343, 9.506, 7.864], [10.048, 2.59, 7.3], [7.702, 6.613, 9.412], [5.822, 5.002, 14.264], [9.527, 10.202, 8.762], [10.426, 4.609, 11.695], [0.786, 3.398, 5.263], [3.524, 5.541, 11.453], [2.265, 1.609, 10.848], [10.046, 9.415, 10.043], [3.812, 8.677, 10.222], [0.612, 5.891, 11.049], [2.064, 4.099, 7.601], [3.509, 9.949, 9.282], [3.55, 8.931, 12.899], [1.741, 9.798, 5.628], [10.08, 3.02, 11.763], [8.673, 8.107, 7.07], [3.147, 9.31, 7.825], [10.141, 7.149, 11.304], [5.852, 9.15, 11.935], [7.268, 8.267, 11.9], [3.262, 2.797, 5.562], [2.335, 5.307, 8.672], [7.389, 7.898, 10.321], [8.591, 9.163, 12.206], [7.556, 3.77, 10.307], [10.195, 2.312, 13.152], [0.245, 10.005, 6.162], [4.07, 3.461, 23.694], [2.7, 3.853, 19.776], [9.17, 0.484, 15.048], [1.628, 3.46, 23.754], [3.816, 1.773, 19.628], [2.778, 5.21, 23.328], [9.278, 8.709, 21.74], [1.146, 5.089, 19.251], [0.189, 6.959, 22.23], [9.319, 10.465, 23.69], [5.147, 6.959, 20.048], [2.431, 1.179, 18.346], [2.907, 9.172, 17.339], [10.44, 9.11, 17.826], [7.973, 3.06, 19.387], [9.318, 3.464, 23.692], [6.877, 3.462, 23.747], [2.777, 1.71, 23.328], [6.558, 1.712, 21.929], [8.08, 7.057, 19.925], [8.024, 5.211, 23.321], [6.364, 3.264, 18.174], [1.628, 10.458, 23.753], [0.191, 3.461, 22.224], [9.28, 1.718, 21.736], [9.058, 2.122, 16.08], [9.354, 1.492, 19.614], [1.339, 6.205, 15.313], [5.0, 1.804, 17.99], [7.266, 2.714, 16.528], [2.777, 8.708, 23.33], [10.001, 1.474, 17.681], [4.279, 5.1, 19.577], [5.439, 6.962, 22.22], [6.554, 5.212, 21.93], [8.024, 8.711, 23.322], [5.347, 8.827, 18.137], [1.363, 10.384, 17.168], [4.03, 1.712, 21.742], [8.163, 10.474, 19.53], [6.878, 6.962, 23.745], [4.071, 10.464, 23.699], [9.276, 8.812, 19.495], [4.029, 8.716, 21.743], [6.585, 7.272, 18.494], [8.027, 1.712, 23.319], [1.306, 1.711, 21.938], [0.193, 10.459, 22.223], [10.768, 6.764, 20.096], [8.608, 5.083, 19.767], [10.413, 3.658, 20.096], [5.44, 3.461, 22.221], [9.821, 3.764, 15.403], [2.904, 6.346, 18.673], [5.265, 3.349, 20.084], [1.304, 5.212, 21.942], [1.63, 6.959, 23.76], [4.073, 6.962, 23.696], [4.622, 10.549, 20.13], [6.878, 10.462, 23.748], [1.706, 1.272, 15.694], [4.49, 4.386, 17.626], [9.275, 5.218, 21.737], [4.026, 5.216, 21.74], [9.319, 6.961, 23.701], [9.698, 5.328, 18.145], [1.306, 8.706, 21.941], [4.771, 8.792, 16.244], [5.439, 10.463, 22.224], [10.289, 5.392, 16.212], [5.756, 6.735, 16.68], [6.555, 8.713, 21.931], [6.844, 6.648, 14.877], [8.8, 6.667, 15.502], [0.81, 9.269, 15.304], [6.549, 8.664, 15.146], [3.624, 8.691, 19.482], [8.047, 8.41, 17.827], [1.868, 7.842, 14.029], [0.132, 10.446, 20.148], [2.658, 1.166, 12.367], [0.79, 2.341, 10.787], [3.444, 4.233, 15.128], [3.64, 7.382, 15.359], [4.653, 0.443, 13.288], [1.492, 4.689, 17.288], [3.147, 5.708, 16.541], [4.865, 2.464, 14.055], [3.658, 2.123, 16.232], [9.044, 8.956, 15.984], [4.357, 10.574, 15.34], [7.182, 7.077, 12.931], [0.738, 0.593, 13.839]]}, "run_times": ["melt and quench of 2 cells with the learned potential PET-MAD, 64 runs (165 atoms): 2,067 to 12,737 s each on 4 vCPUs (AMD EPYC, Intel Xeon).", "r²SCAN relaxation in VASP, 128 runs (165 atoms): 1,001 to 4,158 s each on 16 vCPUs (AMD EPYC, Intel Xeon).", "HSE06 single point in VASP, 4 runs (165 atoms): 1,374 to 1,859 s each on 16 vCPUs (AMD EPYC, Intel Xeon)."]}